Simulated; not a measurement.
{"formula": "Cu2NpI6", "space_group": "C2/m", "property": "one free layer's structure and bands, and the energy to peel it off the crystal", "method": {"name": "r²SCAN+rVV10", "program": "dft", "known_error": "Layers with moments or a Hubbard U are all but untested against measurement, and in our tests of r²SCAN+rVV10 on others its exfoliation energies lay within the wide scatter of measurements for three crystals and 35% under the one measurement for a fourth, and of gapless layers only graphene has been compared, whose work function it put 0.3 eV too low."}, "notes": ["The layer's values leave out spin–orbit coupling.", "The free layer keeps the order of spins that it has within the crystal, and no other was tried.", "Without a Hubbard U, r²SCAN can turn an insulating oxide or halide with moments into a metal, so the real layer may have a gap.", "With f moments and little or no gap, the free layer can settle with other f orbitals filled than the crystal has, which isn't checked directly, and which probably made an exfoliation energy about 75% too large in one test.", "The shortest contact between the crystal's layers is I–I.", "The layer was relaxed with about 14 Å of vacuum between its images, keeping its symmetry, and wasn't tested for distortions or unstable vibrations. Its cell is converged to about 0.3% by its stress, with any steps made between relaxations in fixed cells.", "The space group and the ground state are the bulk crystal's, as are the sizes of the errors in the later notes, though their warnings about the method hold for the layer too.", "The remaining notes are on the crystal's structure and ground state.", "r²SCAN binds monovalent Cu in halides too weakly against divalent Cu and the metal, by 0.3 to 0.5 eV for each Cu atom in our tests against measurement. So it makes the real CuCl, CuBr and CuI unstable, and halides with less Cu too stable.", "A partly filled 5f shell has several states in r²SCAN, and a calculation can end in one that is up to 0.1 eV per atom above the lowest, with another gap and another ranking of the magnetic orders.", "The ground state's moments on neptunium are the spins alone, without the orbital moments that spin–orbit coupling brings. The real moments on neptunium, and their order, may be quite different, or they may vanish.", "r²SCAN puts the filled 5f levels of neptunium too high and the empty ones too low, which can close a gap, and then makes its magnetic order unreliable.", "Without a U, r²SCAN+rVV10 can turn an insulating oxide or halide with moments into a metal.", "r²SCAN+rVV10 can give a metal moments that are too large, or that the real one lacks, and can choose the wrong order."], "caution": "Some of these results are doubtful; see the notes after them.", "structure": {"free_layer": {"layer_group_in_its_standard_setting": "c2/m11", "cell": {"a": 4.235, "b": 11.857, "gamma": 100.29}, "columns": ["element", "x", "y", "height_Å", "moment_within_its_sphere_μB"], "atoms": [["Cu", 0.2074, 0.4148, -0.137, -0.13], ["Cu", 0.7926, 0.5852, 0.137, -0.13], ["Np", 0.0, 0.0, 0.0, 3.63], ["I", 0.5394, 0.0789, -2.043, -0.04], ["I", 0.712, 0.424, -1.664, -0.06], ["I", 0.8839, 0.7678, -1.356, -0.05], ["I", 0.1161, 0.2322, 1.356, -0.05], ["I", 0.288, 0.576, 1.664, -0.06], ["I", 0.4606, 0.9211, 2.043, -0.04]], "relaxed_in": "r²SCAN+rVV10"}, "bulk_crystal": {"cell": {"a": 15.989, "b": 4.255, "c": 10.06, "beta": 99.96}, "sites": [["Cu", "4i", 0.2077, 0, 0.4009], ["Np", "2a", 0, 0, 0], ["I", "4i", 0.047, 0, 0.307], ["I", "4i", 0.2132, 0, 0.6618], ["I", "4i", 0.3637, 0, 0.0246]], "relaxed_in": "r²SCAN+rVV10", "starting_structure": "a calculated one from the Alexandria database"}}, "values": {"exfoliation_energy_meV_per_Å2": 11.5, "exfoliation_energy_meV_per_atom": 64, "exfoliation_energy_from_a_better_stacking_meV_per_Å2": 13.3, "layer_band_gap_eV": 0.0, "layer_states_at_fermi_level_per_eV_per_atom": 0.52, "layer_work_function_eV": 5.7, "layer_magnetic_order": "ferromagnetic", "layer_net_moment_μB_per_formula_unit": 3.16, "layer_thickness_between_outermost_nuclei_Å": 4.09, "layer_strain_when_freed_percent": {"least": -0.5, "greatest": -0.4}, "layer_spacing_in_the_crystal_Å": 6.76, "shortest_contact_between_layers_Å": 4.16}, "ground_state": {"method": "r²SCAN+rVV10", "program": "dft", "energy_above_hull_meV_per_atom": 64, "magnetic_order": "ferromagnetic", "kind_of_order_is_decided_in_this_method": false}, "notes_on_the_results": {"notes": ["By an estimate from runs of rigid layers, the crystal would gain 1.8 meV/Å² by sliding its layers to another stacking.", "The remaining notes are on the crystal's structure and ground state.", "The crystal's relaxation moved far from the starting structure.", "The magnetic order is undecided, since the lowest states are too close to rank with confidence."]}, "run_times": {"this_property": ["r²SCAN+rVV10 single point, 12 runs (9 atoms, spin-polarised): from 2.4 min (65 k-points, cell with vacuum) to 21 min (650 k-points) on 16 vCPUs, summing to 2.2 h.", "r²SCAN+rVV10 relaxation in a fixed cell, 5 runs (9 atoms, 65 k-points, spin-polarised, cell with vacuum): from 6.7 min (4 steps) to 13 min (7 steps) on 16 vCPUs (Intel Xeon), summing to 51 min.", "r²SCAN+rVV10 single point with band energies, 2 runs (9 atoms, 65 k-points, spin-polarised, cell with vacuum): 2.7 min (bands at 114 k-points) and 6.3 min (bands at 51 k-points) on 16 vCPUs.", "Together these used 50 vCPU-hours."]}}